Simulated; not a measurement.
{"formula": "NaLa6OsI12", "space_group": "R-3", "property": "Mössbauer parameters", "of": {"nucleus": "189Os"}, "method": {"name": "r²SCAN+rVV10", "program": "dft", "known_error": "These runs use the DFT code's usual PAW data, as the ground state did."}, "notes": ["The parameters are for atoms at rest. Velocities are for the γ ray of 36.2 keV. The coupling is eQVzz, for the ground level's tabulated quadrupole moment Q of +860 mb (Stone, IAEA, INDC(NDS)-0833, 2021).", "The hyperfine field rests on the calculated magnetic order, leaves out its orbital and dipolar parts, which can be as large, and isn't given as a value. It has hardly been tested at this nucleus, and may be several times off.", "The isomer shift is against a source of ¹⁸⁹Ir, from the density at the nucleus by a straight line that is fitted to the measured shifts of 5 sites. So few sites, none of them in an alloy, make the known error itself unsure, and three of them are complex ions, which we calculated in salts of our own choice. We haven't compared this nucleus's calculated couplings with measured ones.", "Spin–orbit coupling is left out, which can move the gradients at and beside Os and I. In our tests it moved some heavy elements' by next to nothing, and Bi's in Bi₂Se₃ by over half.", "The gradients are those of the magnetic state, whose order, uneven filling of the orbitals or slight distortion can give a site a gradient or an asymmetry that the structure's symmetry forbids.", "The remaining notes are on the crystal's structure and ground state.", "With spin–orbit coupling a gap in r²SCAN+rVV10 is usually too narrow, so it needn't be nearer the real one than the gap without.", "r²SCAN+rVV10 can choose the wrong magnetic order, or give one to a crystal that really has none."], "caution": "The crystal's structure or ground state is in some doubt; see the notes after the results.", "structure": {"cell": {"a": 16.133, "c": 11}, "sites": [["Na", "3a", 0, 0, 0], ["La", "18f", 0.0455, 0.1621, 0.3481], ["Os", "3b", 0, 0, 0.5], ["I", "18f", 0.0196, 0.5883, 0.1653], ["I", "18f", 0.0515, 0.1829, 0.8368]], "relaxed_in": "r²SCAN+rVV10", "starting_structure": "a measured one from the Crystallography Open Database"}, "values": {"sites": {"Os": {"isomer_shift_mm_per_s": -3.23, "quadrupole_coupling_mm_per_s": -0.27, "Vzz_1e21_V_per_m2": -0.37, "asymmetry": 0, "Vzz_axis": "along c", "contact_hyperfine_field_T": null}}}, "ground_state": {"method": "r²SCAN+rVV10", "program": "dft", "energy_above_hull_meV_per_atom": 0, "magnetic_order": "antiferromagnetic"}, "notes_on_the_results": {"notes": ["At Os the calculation gives a contact hyperfine field of size 85.6 T.", "By Löwdin's projections in the DFT code, Os's d orbitals hold 7.09 electrons, and dxy + dx²−y² − (dxz + dyz)/2 − dz² is +0.01, with z along the axis of Vzz. These counts move charge from anions to cations, so they compare only between sites with like neighbours, and to about 0.03 electron. A positive imbalance makes Vzz more positive, but uneven p orbitals, which aren't counted, often outweigh it.", "The remaining notes are on the crystal's structure and ground state.", "The ground state's band edges weren't searched for again with spin–orbit coupling, so its gap with that may be too wide.", "Where a spin is spread over several atoms, as here, the gap in r²SCAN+rVV10 was typically about half of HSE06's in our tests."]}, "run_times": {"this_property": ["r²SCAN+rVV10 single point with electric field gradients (40 atoms, 32 k-points, spin-polarised): 2.3 min on 16 vCPUs (Intel Xeon).", "r²SCAN+rVV10 single point (40 atoms, 32 k-points, spin-polarised): 4.1 min on 16 vCPUs (AMD EPYC).", "Together these used 1.7 vCPU-hours."]}}